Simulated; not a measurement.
{"formula": "Fe10Si", "space_group": "C2/m", "property": "surface energy and work function", "of": {"face": "(5 1 -1)", "termination": "Fe10Si, with Fe10Si at 2.01 Å beneath it as cut"}, "method": {"name": "r²SCAN on a slab", "program": "dft", "known_error": "In our r²SCAN tests on four faces of Fe and Ni, work functions were 0.25 to 1.0 eV too low, and Fe's mean surface energy matched measurement; other magnets' are untested."}, "notes": ["The slab was started in the crystal's magnetic order, and no other was tried at the face.", "The surface stress is rough: in our test on one face of a metal, it went from 0.8 to 1.9 N/m with the mesh and the thickness.", "The moments are sizes, for each element's outermost atoms, however deep those lie. Each is within a sphere whose radius is about 0.4 of its atom's shortest bond, so a change in that bond at the face changes the value by that alone.", "The cut breaks 57.1 Fe–Fe (2.44 to 2.86 Å) and 12.7 Fe–Si (2.47 to 2.83 Å) bonds per nm², for the two new faces together.", "The slab is bare and stoichiometric. A learned potential (PET-OMat) chose its cut and starting positions, from which r²SCAN relaxed it. A reconstruction may have been missed, and no other thickness was tried.", "The remaining notes are on the crystal's structure and ground state.", "r²SCAN can give a metal moments that are too large, or that the real one lacks, and can choose the wrong order."], "structure": {"cell": {"a": 11.746, "b": 4.028, "c": 6.206, "beta": 120.16}, "sites": [["Fe", "4i", 0.0908, 0, 0.456], ["Fe", "4i", 0.1811, 0, 0.9074], ["Fe", "4i", 0.2705, 0, 0.3599], ["Fe", "4i", 0.3629, 0, 0.8165], ["Fe", "4i", 0.4556, 0, 0.2696], ["Si", "2a", 0, 0, 0]], "relaxed_in": "r²SCAN", "starting_structure": "a guess, made by putting other elements into another crystal's structure, and relaxing or resizing it with learned potentials", "slab": {"atoms": 66, "thickness_A": 12.1, "surface_cell": {"a": 7.4, "b": 8.54, "gamma": 86.2}}}, "values": {"surface_energy_J_per_m2": 2.46, "work_function_eV": 4.8, "tensile_surface_stress_averaged_over_directions_N_per_m": 1.6, "outer_atoms_move_out_from_slab_middle_A": {"Fe": -0.01, "Si": -0.05}, "moment_within_spheres_of_topmost_atoms_μB": {"Fe": 2.88}, "their_moment_within_spheres_in_the_crystal_μB": {"Fe": 2.66}}, "ground_state": {"method": "r²SCAN", "program": "dft", "energy_above_hull_meV_per_atom": 0, "magnetic_order": "ferromagnetic"}, "run_times": {"this_property": ["The learned potential PET-OMat, first guess at the structure, which DFT may not use (11 atoms): 10 s on 4 vCPUs (AMD EPYC).", "The learned potential PET-OMat, screening and relaxations of candidate slabs, 4 runs (at most 96 atoms): from 20 s (1 face) to 2.6 min (18 faces) on 16 vCPUs (AMD EPYC), summing to 4.0 min.", "r²SCAN relaxation in a fixed cell, 3 runs (66 atoms, spin-polarised, cell with vacuum): from 3.3 min (24 k-points, 4 steps) to 3.8 min (24 k-points, 5 steps) on 16 vCPUs (AMD EPYC), summing to 11 min.", "r²SCAN single point, 6 runs (spin-polarised): from 80 s (11 atoms, 1,848 k-points) to 6.3 min (66 atoms, 54 k-points, cell with vacuum) on 16 vCPUs (AMD EPYC), summing to 22 min.", "Together these used 9.9 vCPU-hours.", "These runs were for 3 cuts of its faces together."]}}